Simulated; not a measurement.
{"material": "amorphous In₇₂Zn₁₇Al₁₁ oxide", "family": "amorphous oxide semiconductors", "design": {"base": "In", "second": "Al", "second_percent": 11, "third": "Zn", "third_percent": 17, "fourth": null, "fourth_percent": 0}, "nominal_atomic_percent": {"Al": 4.55, "In": 29.81, "O": 58.59, "Zn": 7.04}, "method": "One cell of this glass, which learned potentials quenched from the melt and DFT then relaxed. One cell's values scatter about the glass's. Springs kept the hot anions from pairing. So fast a quench leaves more disorder than a real glass has, and the composition may really crystallise or unmix. VASP then calculated the cells in r²SCAN+rVV10 at one k-point, without spin. A cell counts as relaxed if no force is over 0.15 eV/Å. A learned potential proposes how the ions follow a strain or a field, and directions in which it slides are pinned. That can leave one cell's modulus a fifth too high. The moduli are Voigt's averages, an upper bound. Neighbours are counted within 1.32 times the cation's usual distance to its three nearest anions, and their means are over the cations. The mean bond length averages each kind of bond's median. The formation energy is from the elements' crystals and molecules, whose runs had their own cutoff and k-meshes, with no correction. The electrons' responses are plain r²SCAN's. ε∞ is from our DFT code, by perturbation theory on a 3×3×3 mesh, with the cells as VASP had relaxed them. The ions' part of κ is VASP's, with Born charges from a finite field at one k-point. The spectrum is VASP's, of independent electrons on a 3×3×3 mesh, with the empty bands raised by HSE06's shift. Tauc's line is fitted where α is 30,000 to 200,000 per cm, and no gap is given where it ends well below the cells' lowest transitions. The index is at 633 nm, from our DFT code's ε∞, with that spectrum's dispersion.", "check_against_measurements": {"summary": "Against measurements on dense films and bulk glasses of oxides and oxynitrides, this method's mean error, and its root-mean-square error in a change, were: density 1% low and 5% (45 cases); Young's modulus 18% low and 21% (29 cases); index 1% high and 3% (34 cases); dielectric constant κ 3% low and 37% (76 cases); Tauc gap 13% low and 23% (31 cases, and 1 with no value). Over amorphous materials of all sorts, they were 1% high and 2% for 50 bond lengths, and 1% high and 13% for 53 coordination numbers. No formation energy or thermal conductivity was compared. Those cases had ε∞ from VASP's finite field at one k-point, so the index and κ with our DFT code's ε∞ haven't been compared with measurements.", "properties": {"density": {"bar": "met", "least_change_taken_as_resolved": "12%"}, "Young's modulus": {"bar": "missed, with an error in a change of 21% (23% among films), against a bar of 11% and 64% for predicting no change", "least_change_taken_as_resolved": "26%"}, "refractive index": {"bar": "missed, with an error in a change of 4.1% among films, against a bar of 3.5% and 19% for predicting no change", "least_change_taken_as_resolved": "7%"}, "dielectric constant κ": {"bar": "missed, with an error in a change of 37% (45% among films), against a bar of 15% and 90% for predicting no change", "least_change_taken_as_resolved": "57%"}, "mean bond length": {"bar": "missed, with an error in a change of 2.7% among films, against a bar of 2% and 22% for predicting no change", "least_change_taken_as_resolved": "4%"}, "mean coordination number": {"bar": "missed, with an error in a change of 13% (15% among films), against a bar of 10% and 69% for predicting no change", "least_change_taken_as_resolved": "17%"}}}, "atoms_in_the_cell": {"Al": 5, "In": 29, "O": 58, "Zn": 7}, "density_g_per_cm3": 6.354, "youngs_modulus_gpa": 112.94, "mean_coordination": 5.22, "mean_bond_length_angstrom": 2.097, "formation_energy_ev_per_atom": -1.936, "static_dielectric_constant": 13.278, "refractive_index": 2.129, "bulk_modulus_gpa": 111.308, "shear_modulus_gpa": 42.43, "electronic_dielectric_constant": 4.264, "hse06_gap_between_levels_at_gamma_ev": 2.201, "failures": [], "structure_from_the_learned_potential": {"cubic_cell_side_angstrom": 10.845, "positions_angstrom": {"Al": [[6.582, 9.754, 7.235], [4.019, 9.078, 9.324], [10.542, 9.355, 3.631], [1.748, 5.679, 0.199], [0.676, 3.876, 8.684]], "In": [[0.36, 0.276, 6.149], [5.237, 1.85, 4.049], [9.215, 1.665, 3.182], [4.411, 7.601, 1.82], [0.351, 3.63, 5.518], [8.227, 1.757, 6.139], [6.892, 1.551, 0.827], [0.13, 5.805, 3.116], [8.438, 3.966, 8.709], [5.635, 7.415, 5.054], [0.562, 1.884, 0.19], [1.746, 8.965, 0.92], [2.243, 7.851, 4.762], [0.78, 8.55, 8.306], [3.543, 3.31, 9.932], [4.11, 0.296, 1.01], [7.2, 10.081, 3.616], [8.104, 4.911, 4.85], [9.746, 6.837, 10.316], [9.513, 9.831, 0.853], [2.854, 6.098, 7.775], [2.217, 0.317, 3.531], [3.912, 4.826, 4.383], [7.706, 7.162, 2.251], [5.859, 1.191, 8.956], [2.956, 2.09, 6.594], [9.221, 4.133, 1.012], [5.483, 4.272, 7.227], [6.001, 6.074, 10.047]], "O": [[5.624, 0.567, 2.414], [0.168, 8.54, 10.444], [2.626, 7.075, 0.788], [5.923, 6.07, 1.28], [2.784, 8.053, 8.638], [3.81, 0.596, 4.894], [8.911, 8.753, 3.066], [2.221, 0.241, 7.235], [6.157, 5.245, 4.046], [10.218, 3.495, 10.005], [4.951, 10.067, 8.071], [0.106, 5.762, 0.941], [3.736, 6.764, 3.649], [1.359, 7.109, 6.592], [1.843, 3.902, 7.097], [6.523, 9.418, 5.54], [1.212, 9.747, 4.706], [1.395, 5.473, 9.304], [6.918, 5.548, 8.282], [1.693, 2.516, 9.392], [1.713, 4.484, 3.788], [4.357, 5.801, 6.305], [3.283, 9.513, 2.289], [10.305, 9.823, 7.509], [7.22, 8.577, 8.328], [8.858, 5.516, 2.717], [9.277, 3.069, 4.698], [6.219, 10.699, 10.567], [10.514, 2.721, 1.914], [3.925, 8.422, 5.768], [4.328, 5.102, 9.108], [0.36, 10.116, 2.091], [9.821, 7.16, 8.287], [7.209, 1.246, 4.427], [7.408, 3.595, 6.683], [2.293, 1.416, 1.725], [1.348, 1.844, 4.983], [4.505, 3.177, 5.568], [4.404, 3.395, 2.825], [7.365, 2.484, 9.722], [0.639, 7.746, 3.39], [9.759, 0.019, 4.446], [4.835, 2.015, 0.011], [6.112, 8.286, 2.99], [4.505, 2.512, 8.102], [8.279, 8.158, 0.4], [8.234, 5.398, 10.502], [8.266, 0.307, 1.9], [10.183, 4.385, 7.562], [3.058, 10.072, 10.419], [7.589, 6.776, 5.665], [10.22, 5.493, 5.066], [2.54, 4.224, 0.689], [5.11, 8.039, 10.348], [7.549, 3.162, 1.943], [7.404, 0.444, 7.619], [10.025, 0.474, 10.362], [10.002, 1.709, 7.191]], "Zn": [[2.436, 3.298, 2.354], [9.455, 0.411, 8.562], [7.984, 7.086, 7.475], [3.678, 10.13, 6.43], [10.525, 6.174, 6.81], [6.867, 8.982, 10.153], [6.05, 4.379, 2.288]]}}, "structure_relaxed_by_dft": {"cubic_cell_side_angstrom": 10.822, "positions_angstrom": {"Al": [[6.563, 9.722, 7.224], [4.01, 9.07, 9.315], [10.515, 9.334, 3.626], [1.741, 5.673, 0.199], [0.683, 3.874, 8.659]], "In": [[0.35, 0.27, 6.151], [5.222, 1.847, 4.044], [9.206, 1.666, 3.169], [4.409, 7.584, 1.803], [0.352, 3.629, 5.507], [8.218, 1.737, 6.122], [6.881, 1.544, 0.834], [0.132, 5.8, 3.108], [8.428, 3.95, 8.681], [5.628, 7.389, 5.035], [0.568, 1.873, 0.175], [1.733, 8.942, 0.944], [2.253, 7.841, 4.731], [0.79, 8.547, 8.287], [3.545, 3.311, 9.916], [4.093, 0.305, 1.019], [7.179, 10.06, 3.605], [8.086, 4.888, 4.836], [9.724, 6.82, 10.288], [9.494, 9.805, 0.852], [2.853, 6.095, 7.748], [2.2, 0.315, 3.533], [3.9, 4.815, 4.371], [7.684, 7.132, 2.245], [5.845, 1.191, 8.936], [2.948, 2.081, 6.59], [9.207, 4.123, 1.005], [5.478, 4.261, 7.205], [5.995, 6.083, 10.004]], "O": [[5.612, 0.558, 2.416], [0.163, 8.531, 10.429], [2.621, 7.063, 0.787], [5.91, 6.05, 1.261], [2.786, 8.042, 8.616], [3.793, 0.597, 4.896], [8.894, 8.721, 3.058], [2.204, 0.23, 7.243], [6.14, 5.233, 4.034], [10.204, 3.496, 9.98], [4.94, 10.052, 8.059], [0.103, 5.757, 0.941], [3.723, 6.744, 3.619], [1.366, 7.11, 6.561], [1.851, 3.904, 7.086], [6.528, 9.39, 5.529], [1.198, 9.717, 4.712], [1.389, 5.473, 9.283], [6.914, 5.532, 8.252], [1.697, 2.512, 9.361], [1.71, 4.475, 3.796], [4.36, 5.796, 6.285], [3.27, 9.491, 2.312], [10.262, 9.798, 7.502], [7.165, 8.522, 8.316], [8.839, 5.493, 2.711], [9.264, 3.061, 4.688], [6.201, 10.681, 10.549], [10.513, 2.718, 1.907], [3.931, 8.4, 5.749], [4.323, 5.099, 9.082], [0.355, 10.124, 2.099], [9.806, 7.155, 8.267], [7.187, 1.241, 4.42], [7.395, 3.573, 6.658], [2.28, 1.407, 1.716], [1.334, 1.834, 4.973], [4.492, 3.167, 5.559], [4.388, 3.383, 2.817], [7.359, 2.474, 9.703], [0.654, 7.744, 3.337], [9.726, 0.016, 4.445], [4.834, 2.024, 0.025], [6.097, 8.268, 2.982], [4.495, 2.504, 8.087], [8.258, 8.133, 0.4], [8.211, 5.387, 10.48], [8.251, 0.3, 1.899], [10.167, 4.376, 7.532], [3.041, 10.056, 10.409], [7.579, 6.755, 5.639], [10.197, 5.491, 5.043], [2.52, 4.212, 0.687], [5.094, 8.032, 10.346], [7.551, 3.147, 1.956], [7.4, 0.426, 7.616], [9.979, 0.484, 10.347], [9.981, 1.707, 7.191]], "Zn": [[2.409, 3.284, 2.354], [9.394, 0.398, 8.552], [7.99, 7.069, 7.445], [3.657, 10.099, 6.42], [10.509, 6.172, 6.783], [6.865, 8.977, 10.143], [6.031, 4.361, 2.265]]}}, "run_times": ["melt and quench on the learned potential PET-MAD-S 1.6, 6 runs (99 atoms): 8,527 to 14,964 s each on 4 vCPUs (AMD EPYC).", "r²SCAN response to a field in our DFT code, 4 runs (99 atoms): 25 to 34 s each on one H100."]}